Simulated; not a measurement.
{"formula": "Ti6GeC3", "space_group": "P2_1/m", "property": "optical response and colour of a metal", "method": {"name": "r²SCAN", "program": "dft", "known_error": "In our tests on 21 metals, its reflectance near 633 nm missed the measured one by 4 percentage points in the median, but by 19 to 28 in copper, TiN and AuAl₂, and in an earlier test by 38 in VN."}, "notes": ["The spectrum is that of independent particles, without local fields or spin–orbit coupling. The free electrons' damping isn't calculated, but taken as 0.1 eV. The transitions between bands are smeared by 0.1 eV, and their lifetimes, which would smooth peaks and dips, are left out.", "A reflectance is a flat surface's at normal incidence, and the colour is that of its mirror reflection in daylight. They and ε are means over polarisations. The film is free-standing and has that mean ε, and the sunlight is AM1.5G. The sphere is far smaller than the wavelength, and a value for a range is a mean over photon energy.", "The lowest plasmon is taken as the first energy at which ε₁ rises through zero with an ε₂ under 2, or under 5 if that zero is sharp. The strongest peak of energy loss can lie far higher. Over 8 eV ε₁ often grazes zero, so the plasmon can be many eV wide, and another zero could have counted. Its energy hasn't been tested against measurement."], "structure": {"cell": {"a": 8.829, "b": 3.075, "c": 9.876, "beta": 103.1}, "sites": [["Ti", "2e", 0.0226, 0.25, 0.1258], ["Ti", "2e", 0.178, 0.25, 0.7454], ["Ti", "2e", 0.3023, 0.25, 0.2936], ["Ti", "2e", 0.4205, 0.25, 0.5858], ["Ti", "2e", 0.7005, 0.25, 0.973], ["Ti", "2e", 0.8829, 0.25, 0.5397], ["Ge", "2e", 0.5522, 0.25, 0.1835], ["C", "2e", 0.1365, 0.25, 0.9492], ["C", "2e", 0.6524, 0.25, 0.5633], ["C", "2e", 0.9832, 0.25, 0.3459]], "relaxed_in": "r²SCAN", "starting_structure": "a calculated one from the Alexandria database"}, "values": {"unscreened_plasma_energy_of_free_electrons_eV": 2.15, "least_unscreened_plasma_energy_over_polarisations_eV": 1.51, "polarisation_of_plasmon_and_onset": "in the direction in which the crystal conducts best", "lowest_plasmon_eV": 20.0, "interband_onset_eV": null, "reflectance_percent": {"450 nm": 43, "550 nm": 45, "633 nm": 48, "650 nm": 49}, "permittivity_at_633_nm": {"ε1": 2.2, "ε2": 16}, "interband_ε2": {"0.5 eV": 59, "0.75 eV": 41, "1 eV": 33, "1.25 eV": 28, "1.5 eV": 23, "2 eV": 16, "3 eV": 13, "5 eV": 11}, "colour_CIELAB": {"L*": 73, "a*": 1, "b*": 2, "C*": 3}, "sunlight_absorbed_by_an_opaque_piece_percent": 48, "daylight_through_a_10_nm_film_percent": 29, "width_of_hyperbolic_range_eV": 0.0, "absorption_of_a_small_sphere_in_water_um2_per_um3": {"400 to 700 nm": 14, "700 to 1350 nm": 5.6}, "mean_interband_ε2_from_800_to_2500_nm": 35}, "ground_state": {"method": "r²SCAN", "program": "dft", "energy_above_hull_meV_per_atom": 108, "magnetic_order": "none"}, "notes_on_the_results": {"notes": ["The free electrons' plasma energy is 2.15 eV (2.8 along b, 1.9 at 4° from c and 1.5 nearly perpendicular to the bc plane). The plasmon is given for light polarised in the direction in which the crystal conducts best. That polarisation's ε₁ first rises through zero at 0.74 eV, but with an ε₂ of 42 that is too damped to count as a plasmon. The lowest zero that is sharp, or has little loss, is the plasmon at 20.00 eV.", "For light polarised in the direction in which the crystal conducts best, the ε₂ of the transitions between bands is already over 1 at 0.3 eV, the lowest energy that is looked at, so no onset is given. A clear window, in which it stays under 1 just above the plasmon, is looked for only where the plasmon lies under 5 eV.", "At 633 nm, depending on the polarisation, the reflectance runs from 46 to 51%, a contrast of 5 points.", "The absorption of a small sphere of it in water has no strong, clear peak between 0.5 and 5 eV, but rises to 43 μm² per μm³ by 5 eV. The sphere's plasmon needs ε₁ near −3.5 and a small ε₂.", "From 0.3 eV, the lowest energy that is looked at, to 0.95 eV, ε₁ is negative for one polarisation and positive for another, and that is the widest of several such stretches. But to count as hyperbolic it has to be larger in size than ε₂ in both, and no such range is 0.05 eV wide. Within that stretch it comes nearest at 0.36 eV, where ε is −36 + 80i along b and 12 + 85i at 31° from a."]}, "run_times": {"this_property": ["r²SCAN single point with independent-particle optics (20 atoms, 240 k-points, 120-point k-mesh for the optics, 242 bands, k·p interpolation between the k-points): 68 s on 16 vCPUs (Intel Xeon)."]}}